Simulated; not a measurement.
{"formula": "AmOCl", "space_group": "P4/nmm", "property": "dielectric response", "method": {"name": "PBEsol+U (U = 4 eV on Am) perturbation theory, at 0 K, in its magnetic order", "program": "our DFT code", "known_error": "In our tests of PBEsol on magnetic insulators, nearly all with a U, the electronic permittivity was typically 17% above the measured one (17 crystals, whose mean errors ran from 5 to 40%), and the static one typically 15% off, mostly too high, and at worst by about 43% (19, many measured at room temperature)."}, "notes": ["HSE06, or a U, can also open a gap in a crystal that is really a metal, and an insulator's response then doesn't apply to it.", "The indices and the reflectance, at normal incidence, hold well below the gap and above the vibrations, and the polarisability is by Clausius and Mossotti's relation. A single permittivity is a mean over directions, and the single index and the reflectance follow from the mean electronic permittivity. The principal indices are listed lowest first, and the birefringence is their spread.", "Tensors have x along a and y in the plane of a and b, and a Born tensor is that of the atom at its site's listed position, with a row for each direction of the field.", "The listed frequencies are harmonic, at Γ and transverse, with each degenerate set given once. Stability away from Γ wasn't calculated.", "The remaining notes are on the crystal's structure and ground state.", "Nearly all the compounds of Am from which the hull is built are copies of like elements' compounds, so a missing competing phase is likelier than usual.", "A partly filled 5f shell has several states in r²SCAN, and a calculation can end in one that is up to 0.1 eV per atom above the lowest, with another gap and another ranking of the magnetic orders. In our tests against measurement, r²SCAN bound trivalent americium too weakly, by about 0.8 eV for each Am atom, and tetravalent by 0.4. So it can make americium divalent where it really isn't.", "The ground state's moments on americium are the spins alone, without the orbital moments that spin–orbit coupling brings. In trivalent americium, the usual kind, the orbital moment cancels the spin, so americium may really have no moment.", "r²SCAN can give a metal moments that are too large, or that the real one lacks, and can choose the wrong order."], "caution": "The crystal's structure or ground state is in some doubt; see the notes after the results.", "structure": {"origin_choice": 2, "cell": {"a": 3.973, "c": 6.937}, "sites": [["Am", "2c", 0.25, 0.25, 0.1755], ["O", "2a", 0.75, 0.25, 0], ["Cl", "2c", 0.25, 0.25, 0.6311]], "relaxed_in": "r²SCAN", "starting_structure": "a measured one from the Crystallography Open Database"}, "values": {"static_permittivity": 16.9, "electronic_permittivity": 5.0, "ionic_permittivity": 11.9, "refractive_index": 2.24, "principal_refractive_indices": [2.172, 2.267, 2.267], "birefringence": 0.094, "reflectance_below_the_gap": 0.146, "electronic_polarisability_Å3_per_formula_unit": 7.28, "static_permittivity_tensor": [[19.8, 0, 0], [0, 19.8, 0], [0, 0, 11.0]], "electronic_permittivity_tensor": [[5.14, 0, 0], [0, 5.14, 0], [0, 0, 4.72]], "born_charges_e": [{"site": "Am", "mean": 4.15, "tensor": [[4.44, 0, 0], [0, 4.44, 0], [0, 0, 3.57]]}, {"site": "O", "mean": -2.68, "tensor": [[-2.98, 0, 0], [0, -2.98, 0], [0, 0, -2.08]]}, {"site": "Cl", "mean": -1.47, "tensor": [[-1.47, 0, 0], [0, -1.47, 0], [0, 0, -1.49]]}], "infrared_active_frequencies_cm-1": [103, 152, 328, 486], "permittivity_that_each_adds": [6.46, 1.78, 3.34, 0.33], "other_optical_frequencies_cm-1": [88, 149, 179, 209, 372, 448], "highest_polar_longitudinal_frequency_cm-1": 540}, "ground_state": {"method": "r²SCAN", "program": "our DFT code", "energy_above_hull_meV_per_atom": 0, "magnetic_order": "ferromagnetic", "kind_of_order_is_decided_in_this_method": false}, "notes_on_the_results": {"notes": ["In r²SCAN the gap is under 0.3 eV, so the crystal was relaxed again in PBEsol+U, with a U of 4 eV on Am. These results are for that crystal, and the structure that is given is the one from which it began. The new cell is 2.5% smaller, and its gap on the k-mesh is 1.66 eV.", "Of the 11.9 that the ions add to the mean permittivity, 6.46 comes from the vibration at 103 cm⁻¹ (kinetic energy 87% Cl and 13% Am), 3.34 from that at 328 cm⁻¹ (95% O) and 1.78 from that at 152 cm⁻¹ (85% Cl and 14% Am). The polar vibrations' mean frequency, weighted by what each adds and taken over inverse squares, is 129 cm⁻¹.", "The lowest optical vibration's kinetic energy is 100% Am, and the highest one's 94% O.", "The crystal has no gap in r²SCAN, and a separate run found one of 2.25 eV in HSE06. With americium this gap may depend on the code: in our one test, of its diiodide, VASP's was 0.4 eV narrower than our DFT code's. That gap is without spin–orbit coupling, which could narrow or close it.", "The structure's symmetry forbids piezoelectricity.", "The remaining notes are on the crystal's structure and ground state.", "The magnetic order is undecided, since the lowest states are too close to rank with confidence.", "r²SCAN puts the filled 5f levels of americium too high and the empty ones too low, which can close a gap, and then makes its magnetic order unreliable. Such salts are usually insulators, so the real crystal may well have a gap."]}, "run_times": {"this_property": ["Our DFT code, PBEsol+U single point, 5 runs (6 atoms, spin-polarised): from 4 s (75 k-points, light settings) to 18 s (384 k-points) on 4 vCPUs (AMD EPYC), summing to 45 s.", "Our DFT code, PBEsol+U search for the lowest filling of the orbitals, 2 runs (6 atoms, 32 k-points, spin-polarised, light settings): 5 to 12 s each on 4 vCPUs (AMD EPYC).", "Our DFT code, PBEsol+U relaxation (6 atoms, 96 k-points, spin-polarised, 7 steps): 29 s on 4 vCPUs (AMD EPYC).", "Our DFT code, PBEsol+U single point with band energies, 4 runs (6 atoms, 384 k-points, spin-polarised): from 10 s (bands at 4 k-points) to 22 s (bands at 79 k-points) on 4 vCPUs (AMD EPYC), summing to 59 s.", "Our DFT code, PBEsol+U DFPT Γ-point phonons, permittivity and Born charges with their ground state (6 atoms, 128 k-points, 128-point k-mesh for the field's response in a reduced basis, 400-point k-mesh for the sum of the electric susceptibility, spin-polarised): 1.8 min on 16 vCPUs (AMD EPYC).", "Together these used 39 vCPU-minutes."]}}